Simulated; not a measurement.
{"formula": "CdGaAsS", "space_group": "R3m", "property": "point defect", "of": {"defect": "In on Cd's site"}, "method": {"name": "r²SCAN supercell at one k-point, searched from several starting structures in PBEsol, corrected for its size, and set against HSE06's band edges", "program": "VASP 6.6.1, with our DFT code for the band edges and the permittivity, and pydefect 0.10.1 for the correction"}, "notes": ["Charges from +1 to −1 were calculated, in a supercell of 48 atoms whose images lie 10.8 Å apart. There, at one mean-value k-point, away from Γ, VASP relaxed twelve defect structures with PBEsol, and then, with r²SCAN, the best at each charge that the defect held. A relaxation stops, often at its first step in the second functional, once it is predicted to gain under 4 meV more in the first or 8 meV in the second, and that gain is counted. One that runs out of steps may have up to 50 meV left. The size correction (after Kumagai and Oba) uses a static permittivity of 11.3 to 11.7 by axis.", "Only the nearest neighbours are listed, so longer bonds may be left out."], "caution": "Some of these results are doubtful; see the notes after them.", "values": {"host_band_gap_eV": 1.39, "stable_charges": [1, 0], "transition_levels": [{"charges": "+1/0", "above_valence_band_eV": 1.38, "below_conduction_band_eV": 0.01, "kind": "shallow donor"}], "formation_energy_with_fermi_level_at_valence_band_top_eV": {"+1": -0.83, "0": 0.55}, "formation_energy_with_fermi_level_in_mid_gap_eV": -0.14, "growth_for_these_energies": {"favours_the_defect": "most", "chemical_potentials_from_elements_at_0_K_eV": {"In": 0.0, "Cd": -0.19}, "in_equilibrium_with": ["the phases into which the crystal would decompose, in its place", "solid GaAs from the Materials Project", "solid CdS from the Materials Project", "solid InAs from the Materials Project", "solid GaS from the Materials Project"]}}, "structure": {"cell": {"a": 4.05, "c": 20.212}, "sites": [["Cd", "3a", 0, 0, 0], ["Ga", "3a", 0, 0, 0.4996], ["As", "3a", 0, 0, 0.8709], ["S", "3a", 0, 0, 0.3844]], "relaxed_in": "r²SCAN", "starting_structure": "a calculated one, made by putting other elements into a structure from the Materials Project or the Crystallography Open Database and relaxing it with the learned potential PET-OMat"}, "ground_state": {"method": "r²SCAN", "program": "our DFT code", "energy_above_hull_meV_per_atom": 12, "magnetic_order": "none"}, "notes_on_the_results": {"notes": ["Aligned by the mean electrostatic potential, HSE06's valence-band top lies 0.21 eV below r²SCAN's, and its conduction-band bottom 0.20 eV above r²SCAN's, whose gap is 0.98 eV with the supercell's settings. Unless it is said below, a deep level stays put while those edges move, so its depth changes by that edge's shift.", "The level (+1/0) is shallow: no deeper state of its electron was found by a search that began in PBEsol, and a hydrogen-like model with a calculated band mass of 0.094 free-electron masses binds it by under 0.01 eV.", "At a charge of +1, it has 3 S at 2.50 Å and 1 As at 2.61 Å, where Cd had 3 S at 2.56 Å and 1 As at 2.61 Å.", "These energies put the crystal 12 meV per atom above its competing phases of other formulas, which is within the functional's error, so it is taken as level with them, which narrows the chemical potentials' range or fixes them.", "With the Fermi level at the valence-band top, the formation energy is 3.02 eV at a charge of −1. By these runs that charge is never stable, and in a larger cell the defect may not keep it.", "With the Fermi level less than 0.83 eV above the valence-band top its energy is below zero, so it would form until it had pushed the Fermi level back.", "The remaining notes are on the crystal's structure and ground state.", "At its size, the gap in r²SCAN is typically 20 to 40% too narrow, by our tests, and can be under half the real one."], "on_the_method": {"known_error": "Twenty donors' levels were 0.15 eV from measured ones on average, but the seven deeper than 0.1 eV were 0.4 off and the worst 1.4; formation energies were 0.5 eV off for Schottky and Frenkel pairs, nearly all in halides, and a like calculation of neutral oxygen vacancies was 0.8 eV off."}}, "run_times": {"this_property": ["Our DFT code, r²SCAN single point (4 atoms, 108 k-points): 4 s on 4 vCPUs (AMD EPYC 9R45).", "Our DFT code, HSE06 single point with band energies (4 atoms, 196 k-points, bands at 2 k-points): 58 s on 16 vCPUs (Intel Xeon).", "Our DFT code, r²SCAN single point with band energies (4 atoms, 196 k-points, bands at 4 k-points): 4 s on 4 vCPUs (AMD EPYC).", "Our DFT code, r²SCAN DFPT Γ-point phonons, permittivity and Born charges with their ground state (4 atoms, 256 k-points, further k-points of its own for the field's response): 25 s on 16 vCPUs (AMD EPYC).", "pydefect, finite-size charge corrections, 17 runs: 1 to 5 s each on 4 vCPUs (AMD EPYC), summing to 37 s.", "Its runs, timed or not, include those on the perfect crystal, and any on an element, but not those behind its hull of competing phases."]}}